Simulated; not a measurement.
{"formula": "CoGeTe", "space_group": "Pbca", "property": "point defect", "of": {"defect": "Sb on Te's site"}, "method": {"name": "HSE06 supercell at one k-point, with the atoms held where r²SCAN left them after a search in PBEsol, and corrected for its size", "program": "VASP 6.6.1, with our DFT code for the band gap and the permittivities, and pydefect 0.10.1 for the correction"}, "notes": ["Charges from +1 to −1 were calculated, in a supercell of 96 atoms whose images lie 12.4 Å apart. There, at one mean-value k-point, away from Γ, VASP relaxed eight defect structures with PBEsol, and then, with r²SCAN, the best at each charge that the defect held. A relaxation stops, often at its first step in the second functional, once it is predicted to gain under 4 meV more in the first or 8 meV in the second, and that gain is counted. One that runs out of steps may have up to 50 meV left. The size correction (after Kumagai and Oba) uses a static permittivity of 31 to 33 by axis, from our DFT code's perturbation theory with r²SCAN. That functional gives this crystal a direct gap of only 0.34 eV, so the permittivity is a rough one, from a coarse k-mesh that avoids the points of high symmetry.", "This method can miss carriers that trap themselves on low-spin Co in its oxides, so it may miss one on Co here, and a shallow level may in truth be deep.", "Only the nearest neighbours are listed, so longer bonds may be left out.", "A shallow level's depth isn't the hybrid's own, since the model takes its mass and permittivity from the study in r²SCAN. HSE06 may make the gap of a non-magnetic compound of Co far too wide, as it does pyrite's by over 1 eV, so levels may lie nearer one edge or both than is given."], "caution": "Some of these results are doubtful; see the notes after them.", "structure": {"cell": {"a": 6.168, "b": 6.208, "c": 11.128}, "sites": [["Co", "8c", 0, 0.1105, 0.1108], ["Ge", "8c", 0.1631, 0.2256, 0.9315], ["Te", "8c", 0.1184, 0.0093, 0.6755]], "relaxed_in": "r²SCAN", "starting_structure": "a calculated one from the Materials Project"}, "values": {"host_band_gap_eV": 0.79, "stable_charges": [0, -1], "transition_levels": [{"charges": "0/-1", "above_valence_band_eV": 0.0, "below_conduction_band_eV": 0.79, "kind": "shallow acceptor"}]}, "ground_state": {"method": "r²SCAN", "program": "our DFT code", "energy_above_hull_meV_per_atom": 18, "magnetic_order": "none"}, "notes_on_the_results": {"notes": ["VASP then ran HSE06 on two of the defect's structures and on the perfect cell, with the atoms held. Those are the states that were stable in r²SCAN or might become so, and the hybrid hasn't tested any other charge. The valence-band top is the perfect cell's highest level, moved by r²SCAN's step from its k-point to the true top, and the gap of 0.8 eV is HSE06's by our DFT code. These values leave out spin–orbit coupling, which hardly changes the ground state's gap.", "As the Fermi level rises through the gap, the defect's charge goes from 0 to −1. (0/−1) is shallow: no deeper state of its hole was found, and a hydrogen-like model with a calculated band mass of 0.58 free-electron masses binds it by under 0.01 eV. No positive state was found to be stable in the gap.", "Counting from the valence-band top, the study from r²SCAN's energies, in the same gap, has (0/−1) shallow, under 0.01 eV from the valence-band top by a hydrogen-like model.", "At a charge of −1, it has 3 Co at 2.58 to 2.61 Å and 2 Ge at 2.70 to 3.13 Å, where Te had 3 Co at 2.57 to 2.60 Å and 2 Ge at 2.75 to 3.16 Å.", "In HSE06 some of the charge is in a band at a charge of 0, so that state is left out.", "These further numbers aren't settled. A state at a charge of 0 isn't counted, since some of the charge is in a band. If it is counted, then by HSE06's own states, at 0 and −1, (0/−1) lies 0.03 eV above the valence-band top. The energy of so spread a hole depends on the cell. At its one k-point, the perfect crystal's highest filled level lies 0.15 eV below the valence-band top, and the hole gains up to 0.08 eV by exchange with itself.", "The remaining notes are on the crystal's structure and ground state.", "The ground state's band edges weren't searched for again with spin–orbit coupling, so its gap with that may be too wide.", "In r²SCAN, a gap as narrow as this crystal's is often half the real one, or less."], "on_the_method": {"known_error": "Only two deep acceptors' levels were checked, which were 0.06 and 0.13 eV deeper than measured."}}, "run_times": {"this_property": ["Our DFT code, r²SCAN single point (24 atoms, 24 k-points): 14 s on 4 vCPUs (AMD EPYC).", "Our DFT code, HSE06 single point with band energies, 3 runs (24 atoms, 54 k-points): from 6.4 min (bands at 4 k-points) to 9.2 min (bands at 10 k-points) on 32 vCPUs (AMD EPYC), summing to 24 min.", "Our DFT code, HSE06 single point (24 atoms, 54 k-points): 3.9 min on 32 vCPUs (AMD EPYC).", "Our DFT code, r²SCAN single point with band energies (24 atoms, 75 k-points, bands at 4 k-points): 10 s on 16 vCPUs (AMD EPYC).", "Our DFT code, r²SCAN DFPT permittivity and Born charges with their ground state (24 atoms, 18 k-points): 14 min on 16 vCPUs (AMD EPYC).", "Our DFT code, r²SCAN DFPT Γ-point phonons with their ground state (24 atoms, 18 k-points): 1.7 h on 16 vCPUs (AMD EPYC).", "pydefect, finite-size charge corrections, 8 runs: 2 to 3 s each on 4 vCPUs, summing to 23 s.", "Its runs, timed or not, include those on the perfect crystal, and the semilocal search for the defect's structures."]}}